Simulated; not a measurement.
{"formula": "MnSeF", "space_group": "P3m1", "property": "magnetic ground state among collinear orders", "method": {"name": "r²SCAN+rVV10", "program": "dft", "known_error": "On oxides and halides that come out as metals without a U in our tests, it told rightly whether a magnet has a net moment or is an antiferromagnet in 25 of 44, and gave moments to 32 of 38 that have no magnetic order. Its competing phases and elements may have used one too. Put on one zero, their energies agreed within 0.13 meV per atom in nine of ten, but about one magnetic run in fifty ended in another state."}, "notes": ["The moments are spins alone, and a site's is that within a sphere whose radius is about 0.4 of its atom's shortest bond.", "The polarisation is averaged over about 0.1 eV.", "Without a U, r²SCAN+rVV10 can turn an insulating oxide or halide with moments into a metal.", "r²SCAN+rVV10 can give a metal moments that are too large, or that the real one lacks, and can choose the wrong order.", "r²SCAN's large moments on Mn made several metals' volumes over 5% too large in our tests."], "caution": "Some of these results are doubtful; see the notes after them.", "structure": {"cell": {"a": 3.376, "c": 5.306}, "sites": [["Mn", "1a", 0, 0, 0], ["Se", "1b", "1/3", "2/3", 0.2966], ["F", "1c", "2/3", "1/3", 0.8244]], "relaxed_in": "r²SCAN+rVV10", "starting_structure": "a calculated one from the Alexandria database"}, "values": {"magnetic_order": "ferromagnetic", "kind_of_order_is_decided_in_this_method": false, "net_moment_μB_per_formula_unit": 4.0, "magnetisation_T": 0.89, "site_moments_μB": {"Mn": 3.83, "Se": -0.28, "F": 0.08}, "spin_polarisation_at_fermi_level_percent": 100, "whole_band_gap_of_the_insulating_spin_eV": 1.92, "list_of_orders": [{"order": "spins opposed in none of the Mn–Mn pairs at 3.37 Å and all at 5.31 Å", "energy_meV_per_magnetic_atom": -0.2}, {"order": "parallel spins", "energy_meV_per_magnetic_atom": 0}, {"order": "spins opposed in 2/3 of the Mn–Mn pairs at 3.37 Å and none at 5.31 Å", "energy_meV_per_magnetic_atom": 24}, {"order": "spins opposed in 2/3 of the Mn–Mn pairs at 3.37 Å and half at 5.31 Å", "energy_meV_per_magnetic_atom": 29}]}, "ground_state": {"method": "r²SCAN+rVV10", "program": "dft", "energy_above_hull_meV_per_atom": 226}, "notes_on_the_results": {"notes": ["By their coarse meshes of k-points, the list's energies can be several meV off.", "The magnetic order is undecided, since the lowest states are too close to rank with confidence. One of them has opposed spins and no net moment, and the values are for another.", "No state is clearly lower than this one, of those found from 12 collinear starts. The list's distances and energies, per Mn, are from rougher runs with fewer k-points, on the structure relaxed from parallel spins. With the two compared states relaxed and with the full k-points, the best other state lies 0.2 meV per Mn lower. That is so slight that parallel spins are shown by convention. The list leaves out further states, from +29 up.", "The Mn ions lie on a symmetry axis and, by a rough count from the net moment, may have their d level partly filled, and no run started from a Jahn–Teller distortion that alternates from ion to ion. So r²SCAN+rVV10 could have missed a gap that needs such a distortion, or an order of the orbitals or charges.", "It is a half-metal, with its gap in the minority spin."]}}